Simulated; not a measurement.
{"formula": "C8H12ClCu", "space_group": "P-1", "property": "Bader charges", "method": {"name": "r²SCAN+rVV10, with Bader's analysis of the density", "program": "our DFT code", "known_error": "In our tests on over 100 crystals, our DFT code's and VASP's mean charges of an element differed by 0.01 e in the median, and by about 0.3 e at most, in perchlorates, where our DFT code's match a calculation with all the electrons."}, "notes": ["Sites are numbered by element in the order of the structure's list, and are given only where an element's atoms differ by 0.05 e or more.", "A Bader charge is not an oxidation state: in a salt it's usually smaller, and in an alloy it also counts how the atoms share the space.", "Our own script averages the atoms' charges, and gives any maximum of the density on a bond between two like atoms of a non-metal or metalloid to those atoms.", "The remaining notes are on the crystal's structure and ground state.", "r²SCAN binds monovalent Cu in halides too weakly against divalent Cu and the metal, by 0.3 to 0.5 eV for each Cu atom in our tests against measurement. So it makes the real CuCl, CuBr and CuI unstable, and halides with less Cu too stable.", "r²SCAN+rVV10 puts Cu's and Ag's filled d levels too high, so such a compound's gap is typically 0.6 to 1.1 eV too narrow, and can close."], "structure": {"cell": {"a": 5.161, "b": 7.511, "c": 10.692, "alpha": 82.21, "beta": 87.88, "gamma": 81.47}, "sites": [["Cu", "2i", 0.2348, 0.4356, 0.077], ["C", "2i", 0.0763, 0.8687, 0.6585], ["C", "2i", 0.2023, 0.7273, 0.5728], ["C", "2i", 0.2163, 0.5267, 0.6286], ["C", "2i", 0.256, 0.9967, 0.6973], ["C", "2i", 0.4021, 0.9242, 0.8213], ["C", "2i", 0.4622, 0.4492, 0.7062], ["C", "2i", 0.4823, 0.4224, 0.2104], ["C", "2i", 0.4964, 0.2688, 0.1759], ["H", "2i", -0.0063, 0.7989, 0.744], ["H", "2i", 0.0911, 0.0485, 0.3908], ["H", "2i", 0.0429, 0.5092, 0.6886], ["H", "2i", 0.0892, 0.7476, 0.4862], ["H", "2i", 0.1404, 0.1272, 0.7112], ["H", "2i", 0.2116, 0.4428, 0.5528], ["H", "2i", 0.2668, 0.9398, 0.9016], ["H", "2i", 0.3679, 0.5762, 0.3569], ["H", "2i", 0.3997, 0.7549, 0.5429], ["H", "2i", 0.3983, 0.0244, 0.621], ["H", "2i", 0.4374, 0.3186, 0.7604], ["H", "2i", 0.4399, -0.0025, 0.1662], ["Cl", "2i", 0.026, 0.2927, 0.9471]], "relaxed_in": "r²SCAN+rVV10", "starting_structure": "a measured one from the Crystallography Open Database"}, "values": {"mean_charges_e": {"Cu": 0.67, "C": -0.03, "H": 0.02, "Cl": -0.63}, "charges_of_unlike_sites_e": {"C1": 0.02, "C2": 0.02, "C3": 0.03, "C4": 0.03, "C5": 0.08, "C6": 0.09, "C7": -0.25, "C8": -0.26, "H1": 0.02, "H2": -0.01, "H3": 0.02, "H4": -0.01, "H5": 0.01, "H6": -0.01, "H7": 0.08, "H8": 0.03, "H9": -0.01, "H10": -0.01, "H11": 0.06, "H12": 0.04}, "mean_basin_volumes_Å3": {"Cu": 14.4, "C": 9.2, "H": 6.7, "Cl": 30.6}}, "ground_state": {"method": "r²SCAN+rVV10", "program": "our DFT code", "energy_above_hull_meV_per_atom": 144, "magnetic_order": "none"}, "notes_on_the_results": {"notes": ["The remaining notes are on the crystal's structure and ground state.", "Its volume ends 6% smaller than in the measured structure from which it began. The calculation leaves out thermal and zero-point expansion."]}, "run_times": {"this_property": ["Our DFT code, r²SCAN+rVV10 single point with Bader charges (44 atoms, 105 k-points): 24 s on 16 vCPUs (AMD EPYC)."]}}